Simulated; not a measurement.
{"formula": "TaW2MnB4", "space_group": "Pmm2", "property": "magnetic ground state among collinear orders", "method": {"name": "r²SCAN", "program": "dft", "known_error": "On metals of V to Ni other than oxides and halides in our tests, it told rightly whether a magnet has a net moment or is an antiferromagnet in 82 of 96, made strong magnets' net moments 14% too large on average, and gave moments to 13 of 22 that have no magnetic order. Its competing phases and elements may have used any of our builds. Put on one zero, their energies agreed within 0.13 meV per atom in nine of ten, but about one magnetic run in fifty ended in another state."}, "notes": ["The moments are spins alone, and a site's is that within a sphere whose radius is about 0.4 of its atom's shortest bond.", "A label such as B2 counts that element's sites, in the structure's order.", "The values with spin–orbit coupling rest on a further run, with no atom moved and the spins started along c. All the others leave it out.", "The polarisation is averaged over about 0.1 eV.", "Moments that are too large can reverse the polarisation's sign, as they do in iron.", "In our tests r²SCAN made most magnetic metals' net moments too large, a few by over half. A weak moment can be several times too large, and even a large one may not be real."], "caution": "Some of these results are doubtful; see the notes after them.", "values": {"magnetic_order": "ferromagnetic", "kind_of_order_is_decided_in_this_method": false, "net_moment_μB_per_formula_unit": 2.73, "magnetisation_T": 0.39, "site_moments_μB": {"Mn": 2.66, "B2": -0.05}, "spin_polarisation_at_fermi_level_percent": 0, "with_spin_orbit": {"sizes_of_spin_moments_μB": {"Mn": 2.66}, "net_spin_moment_μB_per_formula_unit": 2.76}, "without_it_on_the_same_k_points": {"sizes_of_spin_moments_μB": {"Mn": 2.67}, "net_spin_moment_μB_per_formula_unit": 2.78}, "list_of_orders": [{"order": "parallel spins", "energy_meV_per_magnetic_atom": 0}, {"order": "spins opposed in none of the Mn–Mn pairs at 3.07 Å, none at 3.19 Å and all at 8.32 Å", "energy_meV_per_magnetic_atom": 10.1}, {"order": "spins opposed in half of the Mn–Mn pairs at 3.07 Å, none at 3.19 Å and all at 8.32 Å", "energy_meV_per_magnetic_atom": 31}, {"order": "spins opposed in none of the Mn–Mn pairs at 3.07 Å, half at 3.19 Å and none at 8.32 Å", "energy_meV_per_magnetic_atom": 85}, {"order": "spins opposed in all of the Mn–Mn pairs at 3.07 Å, none at 3.19 Å and none at 8.32 Å", "energy_meV_per_magnetic_atom": 96}]}, "structure": {"cell": {"a": 3.076, "b": 3.188, "c": 8.315}, "sites": [["Ta", "1a", 0, 0, 0], ["W", "1b", 0, 0.5, 0.4891], ["W", "1d", 0.5, 0.5, 0.7832], ["Mn", "1c", 0.5, 0, 0.2819], ["B", "1a", 0, 0, 0.6968], ["B", "1b", 0, 0.5, 0.2135], ["B", "1c", 0.5, 0, 0.5683], ["B", "1d", 0.5, 0.5, 0.0911]], "relaxed_in": "r²SCAN", "starting_structure": "a calculated one, made by putting other elements into a structure from the Materials Project or the Crystallography Open Database and relaxing it with the learned potential PET-OMat"}, "ground_state": {"method": "r²SCAN", "program": "dft", "energy_above_hull_meV_per_atom": 27}, "notes_on_the_results": {"notes": ["By their coarse meshes of k-points, the list's energies can be several meV off.", "The magnetic order is undecided, since the lowest states are too close to rank with confidence. One of them has opposed spins and no net moment, and the values are for another.", "This is the lowest state found from 16 collinear starts. The list's distances and energies, per Mn, are from rougher runs with fewer k-points, on the structure relaxed from parallel spins. With the two compared states relaxed and with the full k-points, the best other state lies 2.3 meV per Mn higher. The list leaves out further states, from +107 up."]}}